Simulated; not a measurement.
{"formula": "Cr2Ti5O13", "space_group": "P-1", "property": "refractive index and optical absorption", "method": {"name": "r²SCAN+U by independent particles, moved to HSE06's gap, without excitons, local fields, phonons or spin–orbit coupling", "program": "dft", "known_error": "We have no test on magnets, and in our tests on 54 other crystals with direct gaps over 1.2 eV, it missed the refractive index measured below the gap by 3% on average."}, "notes": ["In a magnet one shift for all transitions is crude, and those within an ion's own shell, which colour many such crystals, are missing.", "The onsets share the error of HSE06's gap. In our tests on 44 magnetic insulators of 3d metals, HSE06 missed the measured gap, mostly an edge of absorption, by 0.7 eV on average, and was usually too wide.", "The remaining notes are on the crystal's structure and ground state.", "In our tests on oxides, the gap in r²SCAN with a U missed measured ones by 0.5 eV on average, and was about as often too wide as too narrow.", "r²SCAN+U can choose the wrong magnetic order, or give one to a crystal that really has none."], "values": {"refractive_index_at_long_wavelengths": 2.37, "electronic_permittivity": 5.62, "refractive_index_at_589_nm": 2.48, "refractive_index_at_589_nm_by_polarisation": {"at 20° from b": 2.4, "at 42° from c": 2.48, "at 48° from c": 2.56}, "birefringence_at_long_wavelengths": 0.147, "birefringence_at_589_nm": 0.161, "abbe_number": 15, "onset_of_direct_absorption_at_1_per_μm_eV": 3.06, "onset_above_band_gap_eV": 0.25, "onset_of_direct_absorption_at_10_per_μm_eV": 3.71, "direct_absorption_at_589_nm_per_μm": 0, "efficiency_of_an_ideal_solar_cell_0.5_μm_thick_by_direct_absorption_percent": 4.0}, "structure": {"cell": {"a": 5.464, "b": 7.159, "c": 11.238, "alpha": 96.2, "beta": 90.47, "gamma": 108.61}, "sites": [["Cr", "2i", 0.1856, 0.2055, 0.5483], ["Cr", "2i", 0.1966, 0.7038, 0.5459], ["Ti", "1a", 0, 0, 0], ["Ti", "1c", 0, 0.5, 0], ["Ti", "2i", 0.2165, 0.0039, 0.2956], ["Ti", "2i", 0.2308, 0.5131, 0.306], ["Ti", "2i", 0.3833, 0.74, 0.8457], ["Ti", "2i", 0.3902, 0.2389, 0.8497], ["O", "2i", 0.0297, 0.5741, 0.8351], ["O", "2i", 0.0536, 0.4323, 0.5948], ["O", "2i", 0.1122, 0.2657, 0.9499], ["O", "2i", 0.1259, 0.2614, 0.3757], ["O", "2i", 0.1486, 0.1332, 0.7106], ["O", "2i", 0.2028, 0.9491, 0.4687], ["O", "2i", 0.2447, 0.0961, 0.141], ["O", "2i", 0.2814, 0.9739, 0.9012], ["O", "2i", 0.3213, 0.7847, 0.2462], ["O", "2i", 0.3594, 0.6661, 0.0104], ["O", "2i", 0.4252, 0.8127, 0.6865], ["O", "2i", 0.4486, 0.6495, 0.4402], ["O", "2i", 0.4989, 0.5027, 0.7953]], "relaxed_in": "r²SCAN+U (U = 1 eV on Cr and 1.4 eV on Ti)", "starting_structure": "a calculated one from the Open Quantum Materials Database"}, "ground_state": {"method": "r²SCAN+U", "program": "dft", "energy_above_hull_meV_per_atom": 28, "magnetic_order": "antiferromagnetic"}, "notes_on_the_results": {"notes": ["Every transition is moved up by 1.09 eV, which makes the least direct gap 2.86 eV, as in HSE06. The band gap in HSE06 is 2.81 eV, and without phonons nothing is absorbed between the two.", "The transition across r²SCAN+U's least direct gap is forbidden or nearly so: its Kane energy 2|p|²/m is under 0.01 eV. The first transition at that point whose mean Kane energy is 1 eV or more lies 1.71 eV higher.", "Some polarisation reaches 1 per μm at 3.03 eV, and at 3.19 eV all of them do, a spread of 0.17 eV. The first polarisation lies at 39° from b and the last at 33° from a, 78° apart.", "Up to 10 eV, the mean ε₂, smoothed by 0.1 eV, has peaks of 7.9 at 5.4 eV and 7.5 at 9.1 eV.", "Sunlight (AM1.5G) offers 3.1 mA/cm² above the band gap of 2.81 eV, of which a film 500 nm thick on a mirror, with no reflection at its front, absorbs 1.8 by direct transitions. With only the radiative loss of a perfect absorber with that gap, a film's efficiency would be 4.0%."]}, "run_times": {"this_property": ["HSE06 single point with band energies (80 atoms, 6 k-points, bands at 2 k-points, spin-polarised): 2.1 min on 32 vCPUs (AMD EPYC).", "r²SCAN+U single point with independent-particle optics (80 atoms, 60 k-points, 30-point k-mesh for the optics, 669 bands, k·p interpolation between the k-points, spin-polarised): 9.3 min on 16 vCPUs (AMD EPYC).", "r²SCAN+U single point with independent-particle optics (80 atoms, 60 k-points, 1 k-point for the optics, 244 empty bands, spin-polarised): 14 min on 16 vCPUs (AMD EPYC).", "Together these used 7.4 vCPU-hours."]}}